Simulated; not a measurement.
{"formula": "Ti2VGe", "space_group": "P4/mmm", "property": "magnetic moments under pressure", "method": {"name": "r²SCAN, from cells of slightly less and more volume with the shape and atoms relaxed, at 0 K", "program": "dft", "known_error": "In our tests of r²SCAN on three strongly magnetic metals, the net moment's fall with pressure was within 12% of the measured one in two of them, but three times too small in YFe₂, and in 29 crystals whose d ln m/d ln V was 1 or more, another meta-GGA found no magnetic order in half, and typically differed by a factor of two in the rest."}, "notes": ["The remaining notes are on the crystal's structure and ground state.", "r²SCAN can give a metal moments that are too large, or that the real one lacks, and can choose the wrong order."], "caution": "The crystal's structure or ground state is in some doubt; see the notes after the results.", "values": {"log_moment_slope_with_log_volume": 3.46, "hydrostatic_bulk_modulus_GPa": 122}, "structure": {"cell": {"a": 3.32, "c": 5.625}, "sites": [["Ti", "2g", 0, 0, 0.2494], ["V", "1c", 0.5, 0.5, 0], ["Ge", "1d", 0.5, 0.5, 0.5]], "relaxed_in": "r²SCAN", "starting_structure": "a calculated one from the Alexandria database"}, "ground_state": {"method": "r²SCAN", "program": "dft", "energy_above_hull_meV_per_atom": 117, "magnetic_order": "antiferromagnetic"}, "notes_on_the_results": {"notes": ["With 2% less and more volume (steps of 0.02 in ln V), and the shape and atoms relaxed, in the same magnetic order, the pressure changes by +2.51 and −2.35 GPa, which is a bulk modulus of 122 GPa. Each 1% of volume changes a by 0.39% and c by 0.22%.", "The integral of the spin density's size, which is 0.66 μB per atom, changes by −7.29% when squeezed and by +6.57% when stretched, so d ln m/d ln V is 3.46.", "The remaining notes are on the crystal's structure and ground state.", "Against the structure on which the magnetic orders were first compared, the lowest one's relaxation strains the crystal by up to 1.6%."]}, "run_times": {"this_property": ["r²SCAN relaxation in a fixed cell, 7 runs (8 atoms, 726 k-points, spin-polarised): from 7 s (3 steps) to 21 s (2 steps) on 16 vCPUs, summing to 1.7 min."]}}